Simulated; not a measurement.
{"formula": "RaBiO(BO3)", "space_group": "Pnma", "property": "relaxed structure and formation energy", "method": {"name": "r²SCAN", "program": "dft", "known_error": "On oxides and halides in our tests, it missed measured formation enthalpies by 0.07 eV per atom and volumes by 1% on average."}, "notes": ["A learned potential took the relaxation's first steps, and DFT finished it. No distortion of lower symmetry was looked for, except any that an order of spins or orbitals brings, so the crystal may be unstable against one.", "The values with spin–orbit coupling rest on a further run, with no atom moved. All the others leave it out. In our tests on four compounds of Pb, formation energies lay 0.12 eV per atom below measured enthalpies on average without the coupling, and 0.03 below with it.", "The hull is built from a list of measured and predicted phases of these elements, in the same method. Most of those were relaxed by a learned potential and then loosely by DFT, which in a few left the potential's cell as it was.", "Without spin–orbit coupling, which lowers free atoms of Tl, Pb, Bi and Po, the cohesive energy is too high.", "A label such as O1 counts that element's sites, in the structure's order.", "The formation energy is relative to bcc Ra, rhombohedral Bi, α-rhombohedral B and O₂ molecules.", "Our list of phases has no other structure of this formula, so none was compared.", "Nearly all the compounds of Ra from which the hull is built are copies of like elements' compounds, so a missing competing phase is likelier than usual.", "Radium has no stable isotope, so this crystal is radioactive.", "With spin–orbit coupling a gap in r²SCAN is usually too narrow, so it needn't be nearer the real one than the gap without."], "values": {"formation_energy_eV_per_atom": -2.357, "energy_above_hull_meV_per_atom": 0, "cohesive_energy_eV_per_atom": 5.4, "band_gap_eV": 4.15, "gap_is_direct": false, "least_direct_gap_eV": 4.21, "density_g_per_cm3": 7.35, "volume_Å3_per_atom": 16.46, "magnetic_order": "none", "formation_energy_with_spin_orbit_eV_per_atom": -2.303, "band_gap_with_spin_orbit_eV": 3.94, "least_direct_gap_with_spin_orbit_eV": 3.98, "dimensions_of_bonding": 3, "is_polar": false, "nearest_neighbours_Å": {"B–O": 1.38, "Bi–O": 2.0, "Ra–O": 2.8}, "neighbours": {"Ra": "9 O at 2.80 to 3.08 Å", "Bi": "5 O (1 at 2.00, 2 at 2.24 and 2 at 2.60 Å)", "B": "3 O (2 at 1.38 and 1 at 1.39 Å)", "O1": "1 B at 1.39 Å, 2 Bi at 2.60 Å and 2 Ra at 2.89 and 2.90 Å", "O2": "1 Bi at 2.00 Å and 3 Ra (1 at 2.80 and 2 at 2.87 Å)", "O3": "1 B at 1.38 Å, 1 Bi at 2.24 Å (B–O–Bi 100°) and 2 Ra at 2.97 and 3.08 Å"}, "shortest_distances_of_other_pairs_Å": {"Bi–B": 2.82, "Ra–Bi": 3.71}, "lowest_mixture_of_other_formulas": [{"formula": "Ra2B2O5", "space_group": "P2_1/c", "share_of_atoms": 0.643, "formation_energy_eV_per_atom": -2.891, "structure_is_by_analogy": true}, {"formula": "Bi2O3", "space_group": "P2_1/c", "share_of_atoms": 0.357, "formation_energy_eV_per_atom": -1.284, "structure_is_from": "the Materials Project"}], "energy_above_that_mixture_meV_per_atom": -40}, "structure": {"cell": {"a": 8.878, "b": 5.174, "c": 10.032}, "sites": [["Ra", "4c", 0.0075, 0.25, 0.185], ["Bi", "4c", 0.192, 0.25, 0.557], ["B", "4c", 0.2999, 0.25, 0.9453], ["O", "4c", 0.3118, 0.25, 0.083], ["O", "4c", 0.416, 0.25, 0.582], ["O", "8d", 0.2057, 0.5155, 0.3809]], "relaxed_in": "r²SCAN", "before_relaxation": {"source": "a guess, made by putting other elements into another crystal's structure, with its cell estimated from like compounds, by learned potentials and a fit to DFT's volumes", "space_group": "Pnma", "cell": {"a": 8.93, "b": 5.199, "c": 9.927}, "sites": [["Ra", "4c", 0.013, 0.25, 0.1786], ["Bi", "4c", 0.1816, 0.25, 0.5612], ["B", "4c", 0.3068, 0.25, 0.9486], ["O", "4c", 0.3211, 0.25, 0.0881], ["O", "4c", 0.4076, 0.25, 0.5847], ["O", "8d", 0.2019, 0.5161, 0.3838]]}}, "notes_on_the_results": {"notes": ["Through its 9 O, Ra shares faces with 2 Ra and 1 Bi, edges with 2 Ra and 3 Bi, and corners with 2 Ra, 2 Bi and 6 B. Through its 5 O, Bi shares a face with 1 Ra, edges with 3 Ra and 2 B, and corners with 2 Ra and 2 Bi (Bi–O–Bi 168°). Through its 3 O, B shares edges with 2 Bi, and corners with 6 Ra.", "The relaxed crystal is itself among the listed phases, one built by analogy with a form of BaBiBO₄.", "No moments survive from a start with parallel spins.", "The band gap is indirect, from a point near k = (0, 0.2, 0) to a point near k = (0.33, 0, 0). The least direct gap lies at a point near k = (0.22, 0, 0). Here k is in the reciprocal axes of the conventional cell.", "Without spin–orbit coupling, a wide gap in r²SCAN of an oxide of Bi is typically within about 10% of the measured edge of absorption."]}, "run_times": {"relaxation_and_ground_state": ["The learned potential PET-MAD, first guess at the structure, which DFT may not use (28 atoms): 10 s on 4 vCPUs (AMD EPYC).", "r²SCAN single point, 2 runs (28 atoms): 36 s (16 k-points) and 2.6 min (24 k-points, spin-polarised) on 4 vCPUs (Intel Xeon).", "r²SCAN single point (28 atoms, 90 k-points): 20 s on 16 vCPUs (Intel Xeon).", "r²SCAN relaxation (28 atoms, 24 k-points, 10 steps): 2.3 min on 16 vCPUs (Intel Xeon).", "r²SCAN single point with band energies, 2 runs (28 atoms, 24 k-points): 12 s (bands at 22 k-points) and 43 s (bands at 60 k-points) on 16 vCPUs.", "r²SCAN+SOC single point with band energies, 2 runs (28 atoms, 16 k-points): 5.3 min (bands at 13 k-points) and 34 min (with a search for the band edges over many further k-points) on 16 vCPUs (Intel Xeon).", "Together these used 12 vCPU-hours."]}}